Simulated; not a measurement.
{"formula": "ZrTiZnN", "space_group": "Cmcm", "property": "optical response and colour of a metal", "method": {"name": "r²SCAN", "program": "dft", "known_error": "In our tests on 21 metals, its reflectance near 633 nm missed the measured one by 4 percentage points in the median, but by 19 to 28 in copper, TiN and AuAl₂, and in an earlier test by 38 in VN."}, "notes": ["The spectrum is that of independent particles, without local fields or spin–orbit coupling. The free electrons' damping isn't calculated, but taken as 0.1 eV. The transitions between bands are smeared by 0.1 eV, and their lifetimes, which would smooth peaks and dips, are left out.", "A reflectance is a flat surface's at normal incidence, and the colour is that of its mirror reflection in daylight. They and ε are means over polarisations. The film is free-standing and has that mean ε, and the sunlight is AM1.5G. The sphere is far smaller than the wavelength, and a value for a range is a mean over photon energy.", "The lowest plasmon is taken as the first energy at which ε₁ rises through zero with an ε₂ under 2, or under 5 if that zero is sharp. The strongest peak of energy loss can lie far higher. Over 8 eV ε₁ often grazes zero, so the plasmon can be many eV wide, and another zero could have counted. Its energy hasn't been tested against measurement."], "structure": {"cell": {"a": 3.179, "b": 16.807, "c": 4.174}, "sites": [["Zr", "4c", 0, 0.1089, 0.25], ["Ti", "4c", 0, 0.2855, 0.25], ["Zn", "4c", 0, 0.4596, 0.25], ["N", "4c", 0, 0.7035, 0.25]], "relaxed_in": "r²SCAN", "starting_structure": "a calculated one, made by putting other elements into a structure from the Materials Project or the Crystallography Open Database and relaxing it with the learned potential PET-OMat"}, "values": {"unscreened_plasma_energy_of_free_electrons_eV": 3.08, "least_unscreened_plasma_energy_over_polarisations_eV": 2.37, "polarisation_of_plasmon_and_onset": "along a", "lowest_plasmon_eV": 15.79, "interband_onset_eV": null, "reflectance_percent": {"450 nm": 48, "550 nm": 55, "633 nm": 56, "650 nm": 56}, "permittivity_at_633_nm": {"ε1": 1.7, "ε2": 24}, "interband_ε2": {"0.5 eV": 57, "0.75 eV": 36, "1 eV": 27, "1.25 eV": 24, "1.5 eV": 22, "2 eV": 24, "3 eV": 13, "5 eV": 8.2}, "colour_CIELAB": {"L*": 79, "a*": 0, "b*": 6, "C*": 6}, "sunlight_absorbed_by_an_opaque_piece_percent": 45, "daylight_through_a_10_nm_film_percent": 23, "width_of_hyperbolic_range_eV": 0.0, "absorption_of_a_small_sphere_in_water_um2_per_um3": {"400 to 700 nm": 16, "700 to 1350 nm": 5.2}, "mean_interband_ε2_from_800_to_2500_nm": 31}, "ground_state": {"method": "r²SCAN", "program": "dft", "energy_above_hull_meV_per_atom": 0, "magnetic_order": "none"}, "notes_on_the_results": {"notes": ["The free electrons' plasma energy is 3.08 eV (3.9 along a, 2.7 along b and 2.4 along c). The plasmon is given for light polarised along a, where the crystal conducts best. That polarisation's ε₁ first rises through zero at 1.42 eV, but with an ε₂ of 20 that is too damped to count as a plasmon. The lowest zero that is sharp, or has little loss, is the plasmon at 15.79 eV.", "Up to 8 eV, the mean ε₂ of the transitions between bands has a local peak of 8.3 at 6.8 eV. For light polarised along a, the ε₂ of the transitions between bands is already over 1 at 0.3 eV, the lowest energy that is looked at, so no onset is given. A clear window, in which it stays under 1 just above the plasmon, is looked for only where the plasmon lies under 5 eV.", "At 633 nm, by axis, ε is −2.2 + 21i along a, −0.26 + 27i along b and 7.5 + 25i along c. Depending on the polarisation, it reflects 57% along a, 59% along b and 53% along c, a contrast of 5 points by the unrounded values.", "Between 0.5 and 5 eV, a small sphere of it in water absorbs with its most prominent peak at 4.04 eV, where its cross-section for each volume is 44 μm² per μm³ and ε is −1.1 + 6.9i for the polarisation that absorbs most. By 5 eV that cross-section has risen further, to 56. The sphere's plasmon needs ε₁ near −3.5 and a small ε₂.", "From 5.64 eV to 6.88 eV, ε₁ is negative for one polarisation and positive for another, and that is the widest of several such stretches. But to count as hyperbolic it has to be larger in size than ε₂ in both, and no such range is 0.05 eV wide. Within that stretch it comes nearest at 6.41 eV, where ε is 1.2 + 8.2i along a, 1.7 + 8.0i along b and −1.5 + 7.6i along c."]}, "run_times": {"this_property": ["r²SCAN single point with independent-particle optics (8 atoms, 560 k-points, 56 empty bands): 28 min on 4 vCPUs (AMD EPYC)."]}}